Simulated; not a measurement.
{"formula": "LiTlNpS3", "space_group": "Cmcm", "property": "effective masses", "method": {"name": "r²SCAN without spin–orbit coupling or phonons, as the bare bands' conductivity masses, averaged over each edge's carriers at 300 K", "program": "The DFT code and BoltzTraP2 26.3.1", "known_error": "We have no test on magnets or on bands as narrow as its electrons', whose masses depend strongly on the functional, and whose real carriers often hop as small polarons."}, "notes": ["A carrier's mass is the harmonic mean over directions.", "The distance to the next band is the least at one k-point, among the states within 0.1 eV of the edge.", "The moments are held in their order, which a real crystal may have lost at 300 K. Another order, even of nearly the same energy, can halve or double a heavy mass.", "Values are capped at 50 mₑ. A heavier mass is only rough, and the interpolation's noise can make it far too light.", "In reality an actinide's 5f bands are much changed by spin–orbit coupling and by correlation, which are left out, so the figures for any edge that is made of them are only a rough guide.", "The remaining notes are on the crystal's structure and ground state.", "A partly filled 5f shell has several states in r²SCAN, and a calculation can end in one that is up to 0.1 eV per atom above the lowest, with another gap and another ranking of the magnetic orders.", "The ground state's moments on neptunium are the spins alone, without the orbital moments that spin–orbit coupling brings. The real moments on neptunium, and their order, may be quite different, or they may vanish.", "r²SCAN puts the filled 5f levels of neptunium too high and the empty ones too low, so the real gap may be much wider than r²SCAN's.", "The ground state's two gaps alone don't show whether spin–orbit coupling has inverted the bands.", "r²SCAN can choose the wrong magnetic order, or give one to a crystal that really has none."], "caution": "Some of these results are doubtful; see the notes after them.", "structure": {"cell": {"a": 4.066, "b": 13.669, "c": 10.596}, "sites": [["Li", "4c", 0, 0.451, 0.25], ["Tl", "4c", 0, 0.7278, 0.25], ["Np", "4a", 0, 0, 0], ["S", "4c", 0, 0.05, 0.25], ["S", "8f", 0, 0.3754, 0.047]], "relaxed_in": "r²SCAN", "starting_structure": "a calculated one from the Open Quantum Materials Database"}, "values": {"electron_mass_mₑ": 3.4, "electron_masses_by_direction_mₑ": {"along c": 1.6, "along a": 3.7, "along b": "over 50"}, "electron_density_of_states_mass_mₑ": 4.2, "effective_density_of_conduction_states_at_300_K_per_cm3": 2.1e+20, "distance_to_the_next_conduction_band_of_its_spin_eV": 0.09, "hole_mass_mₑ": 2.5, "hole_masses_by_direction_mₑ": {"along a": 1.3, "along c": 2.5, "along b": "over 50"}, "hole_density_of_states_mass_mₑ": 2.6, "effective_density_of_valence_states_at_300_K_per_cm3": 1e+20, "distance_to_the_next_valence_band_of_its_spin_eV": 0.02}, "ground_state": {"method": "r²SCAN", "program": "dft", "energy_above_hull_meV_per_atom": 3, "magnetic_order": "antiferromagnetic"}, "notes_on_the_results": {"notes": ["Electrons: 1.60 mₑ along c, 3.74 along a and over 2300 along b, with a harmonic mean of 3.37. Their density-of-states mass, with all bands and valleys, is 4.16 mₑ. At the edge's own wavevector, the next band of its spin lies 0.15 eV higher. Among the states within 0.1 eV of the edge, that vertical distance falls to about 0.09 eV.", "Holes: 1.28 mₑ along a, 2.46 along c and 62 along b, with a harmonic mean of 2.50. Their density-of-states mass, with all bands and valleys, is 2.59 mₑ. At the edge's own wavevector, the next band of its spin lies 0.13 eV lower. Among the states within 0.1 eV of the edge, that vertical distance falls to about 0.02 eV.", "HSE06 puts a band edge in another valley, so the masses may differ from these.", "The gap of these bands, 0.75 eV, is well under HSE06's, 2.00, so their edges may be other states than the real ones, or have other shapes.", "The magnetic cell is twice as large as the crystal's primitive cell. That folds the bands, so the next band can be the same one, brought from another wavevector."]}, "run_times": {"this_property": ["r²SCAN single point with band energies, 5 runs (24 atoms, 80 k-points, spin-polarised): from 5.2 min (bands at 27 k-points) to 22 min (bands at 320 k-points) on 16 vCPUs (Intel Xeon), summing to 62 min.", "BoltzTraP2, band interpolation and Boltzmann transport (24 atoms, 20 bands, 300 irreducible k-points): 4 s on 4 vCPUs (AMD EPYC).", "Together these used 16 vCPU-hours."]}}